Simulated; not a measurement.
{"formula": "Hf2TiTe4", "space_group": "C2/m", "property": "altermagnetism and spin splitting", "method": {"name": "r²SCAN+rVV10", "program": "dft", "known_error": "Its classing of a given order agreed with a second analysis for all 137 antiferromagnets in our tests, so it is as sure as the calculated order and structure."}, "notes": ["The values leave out spin–orbit coupling.", "The remaining notes are on the crystal's structure and ground state.", "r²SCAN+rVV10 can give a metal moments that are too large, or that the real one lacks, and can choose the wrong order."], "values": {"is_altermagnet": false, "largest_spin_moment_within_a_sphere_μB": 1.2}, "structure": {"cell": {"a": 14.995, "b": 3.871, "c": 6.999, "beta": 116.77}, "sites": [["Hf", "4i", 0.2518, 0, 0.2913], ["Ti", "2a", 0, 0, 0], ["Te", "4i", 0.106, 0, 0.4452], ["Te", "4i", 0.369, 0, 0.0384]], "relaxed_in": "r²SCAN+rVV10", "starting_structure": "a calculated one from the Alexandria database"}, "ground_state": {"method": "r²SCAN+rVV10", "program": "dft", "energy_above_hull_meV_per_atom": 6, "magnetic_order": "antiferromagnetic"}, "notes_on_the_results": {"notes": ["In the calculated order, spins are parallel out to 3.87 Å, and opposed in all of the Ti–Ti pairs at 7.00 Å and in none at 7.74 Å. The real crystal's pattern can be another.", "It isn't an altermagnet, since a translation takes one spin's atoms to the other's, which makes the two spins' bands the same at every k-point. None of the orders that were searched is one."]}}